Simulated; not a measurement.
{"formula": "K4La3BiS8", "space_group": "R-3m", "property": "band gap", "method": {"name": "HSE06, without phonons or spin–orbit coupling, but for the values that name the coupling", "program": "dft", "known_error": "In our tests on 56 compounds of Tl, Pb or Bi, HSE06 without spin–orbit coupling missed the measured gap by 0.5 eV on average, and was usually too wide."}, "notes": ["Whether the gap is direct is left open, since the calculated cell is nearly 4 copies of a smaller one, whose bands it folds together.", "The change that spin–orbit coupling makes to the gap is from HSE06 made self-consistent with it.", "In our tests on 16 gaps under 4 eV, HSE06 with the coupling was 0.2 eV narrower than measured on average, and it can be 1 eV narrower in an ionic crystal."], "values": {"band_gap_eV": 3.35, "gap_type": null, "least_direct_gap_eV": null, "band_gap_with_spin_orbit_eV": 2.94}, "structure": {"cell": {"a": 8.464, "c": 21.81}, "sites": [["K", "3a", 0, 0, 0], ["K", "9e", 0.5, 0, 0], ["La", "9d", 0.5, 0, 0.5], ["Bi", "3b", 0, 0, 0.5], ["S", "6c", 0, 0, 0.2376], ["S", "18h", 0.1646, 0.8354, 0.5709]], "relaxed_in": "r²SCAN+rVV10", "starting_structure": "a calculated one from the Alexandria database"}, "ground_state": {"method": "r²SCAN+rVV10", "program": "dft", "energy_above_hull_meV_per_atom": 0, "band_gap_eV": 2.92, "band_gap_with_spin_orbit_eV": 2.54, "magnetic_order": "none"}, "run_times": {"this_property": ["HSE06 single point with band energies, 2 runs (16 atoms): 7 s (2×2×2 k-mesh, bands at 1 k-point) and 74 s (3×3×3 k-mesh, bands at 4 k-points) on 16 vCPUs.", "HSE06+SOC single point with band energies (16 atoms, 2×2×2 k-mesh, bands at 1 k-point): 39 s on 16 vCPUs (AMD EPYC).", "Together these used 32 vCPU-minutes."]}}